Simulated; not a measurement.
{"formula": "Tb2Tl", "space_group": "Pmmn", "property": "magnetic moments under pressure", "method": {"name": "r²SCAN, from cells of slightly less and more volume with the shape and atoms relaxed, at 0 K", "program": "our DFT code", "known_error": "In our tests of r²SCAN on three strongly magnetic metals, the net moment's fall with pressure was within 12% of the measured one in two of them, but three times too small in YFe₂, and in 29 crystals whose d ln m/d ln V was 1 or more, another meta-GGA found no magnetic order in half, and typically differed by a factor of two in the rest; none of those tests used our PAW files with 4f in the core."}, "notes": ["The values leave out spin–orbit coupling.", "The remaining notes are on the crystal's structure and ground state.", "Tb is calculated as trivalent, with its 4f electrons held in the core, so their moment and levels are left out. Its PAW file is pslibrary's, regenerated with an added f projector that was set by agreement with VASP.", "The ground state's values with spin–orbit coupling are our DFT code's without it, plus the changes that VASP finds in r²SCAN, since our DFT code can't add it with our PAW files that hold 4f electrons in the core."], "caution": "The crystal's structure or ground state is in some doubt; see the notes after the results.", "structure": {"origin_choice": 2, "cell": {"a": 5.42, "b": 6.728, "c": 9.284}, "sites": [["Tb", "2a", 0.25, 0.25, 0.0774], ["Tb", "2b", 0.25, 0.75, 0.4073], ["Tb", "4e", 0.25, 0.5132, 0.7415], ["Tl", "2a", 0.25, 0.25, 0.416], ["Tl", "2b", 0.25, 0.75, 0.078]], "relaxed_in": "r²SCAN", "starting_structure": "a measured one from the Crystallography Open Database"}, "values": {"log_moment_slope_with_log_volume": 0.17, "hydrostatic_bulk_modulus_GPa": 57.4}, "ground_state": {"method": "r²SCAN", "program": "our DFT code", "energy_above_hull_meV_per_atom": 15, "magnetic_order_without_4f_moments": "ferromagnetic", "kind_of_order_is_decided_in_this_method": false}, "notes_on_the_results": {"notes": ["With 2% less and more volume (steps of 0.02 in ln V), and the shape and atoms relaxed, in the same magnetic order, the pressure changes by +1.20 and −1.10 GPa, which is a bulk modulus of 57.4 GPa. Each 1% of volume changes a by 0.33%, b by 0.41% and c by 0.26%.", "The integral of the spin density's size, which is 0.35 μB per atom, changes by −0.35% when squeezed and by +0.34% when stretched, so d ln m/d ln V is 0.17. The net moment changes by +0.001 and −0.001 μB per formula unit.", "The remaining notes are on the crystal's structure and ground state.", "The crystal's relaxation began in space group P6_3/mmc with 6 atoms in the primitive cell, and didn't keep that symmetry.", "The magnetic order is undecided, since the lowest states are too close to rank with confidence. DFT often gives a metal weak moments, outside its 4f shells, that the real one lacks, so this one's may not be real.", "Its lanthanide's own metal may have a lower magnetic order or stacking than we have counted, which could raise the energy above the hull slightly."]}, "run_times": {"this_property": ["Our DFT code, r²SCAN relaxation in a fixed cell, 8 runs (24 atoms, 140 k-points, spin-polarised): from 94 s (3 steps) to 3.0 min (4 steps) on 16 vCPUs (AMD EPYC), summing to 18 min."]}}